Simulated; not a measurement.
{"formula": "MgPd5P", "space_group": "P4/mmm", "property": "dilute substitutional solute", "of": {"solute": "Pt"}, "method": {"name": "r²SCAN supercell, relaxed in a fixed cell and corrected for its strain", "program": "dft", "known_error": "In pure non-magnetic metals, plain r²SCAN missed 22 measured heats of solution by 0.13 eV on average and up to 0.5, 32 changes of volume by 0.6 Å³ and up to 3.8, with transition metals' the worst, and 18 bindings with a vacancy by 0.07 eV and up to 0.2, and all three heats at saturation were 0.3 to 0.7 eV too high; no compound was checked."}, "notes": ["One atom of Pt took the place of one of Pd or Mg or P in a supercell of 56 atoms that repeats every 10.4 Å, and the atoms were relaxed in the fixed cell. Each of four unlike sites was calculated.", "An element's sites are numbered in the order in which the structure lists them."], "structure": {"cell": {"a": 3.907, "c": 6.91}, "sites": [["Mg", "1a", 0, 0, 0], ["Pd", "1c", 0.5, 0.5, 0], ["Pd", "4i", 0, 0.5, 0.2962], ["P", "1d", 0.5, 0.5, 0.5]], "relaxed_in": "r²SCAN", "starting_structure": "a calculated one from the Materials Project"}, "values": {"replaces": "Pd", "site": ["Pd", "1c", 0.5, 0.5, 0], "heat_of_solution_from_its_element_eV": -0.6, "chemical_potential_of_the_replaced_atom_for_that_heat_from_its_element_eV": -0.49, "heat_of_solution_at_saturation_eV": -0.06, "change_of_volume_Å3_per_solute_atom": 0.2}, "ground_state": {"method": "r²SCAN", "program": "dft", "energy_above_hull_meV_per_atom": 0, "magnetic_order": "none"}, "notes_on_the_results": {"notes": ["Its heat of solution on Pd1 is −0.60 eV, counted from fcc Pt (space group Fm-3m), so dissolving it gives off heat. That is for the growth of the host that favours the solute most, with a chemical potential, counted from the element at 0 K, of −0.49 eV for Pd, in equilibrium with solid Mg₂Pd₅P₂ (structure by analogy). The heat would be −0.58 eV on Pd2, 0.10 eV on Mg and 2.01 eV on P, in the growth that favours each. So those differences needn't be site preferences. The Pt prefers the site of Pd1 to that of Mg by 1.74 eV where the host is grown poorest in Pd, the site of Pd1 to that of Mg by 0.30 eV where it is poorest in Mg, and the site of Pd1 to that of Mg by 0.53 eV where it is poorest in P. At saturation the heat on Pd1 is −0.06 eV, with chemical potentials, counted from the elements at 0 K, of −0.18 eV for Pt and −0.14 eV for Pd, in equilibrium with solid MgPt₅P from the Materials Project. With little or no cost even then, it may dissolve far beyond the dilute limit, or form a compound that isn't listed.", "With the Pt on Pd1, relaxing moves the nearest atoms: 4 Mg by 0.01 Å inwards; 8 Pd by under 0.01 Å. The Pt stays on the site, and as nearest neighbours has 4 Mg at 2.76 Å and 8 Pd at 2.83 Å. By the cell's stress and the host's bulk modulus, each atom of Pt would hardly change the crystal's volume, by 0.2 Å³. The Pt has next to no moment.", "On Pd2 the Pt would change the volume by +0.4 Å³, and has 2 P at 2.39 Å, 7 Pd at 2.77 to 2.84 Å and 2 Mg at 2.82 Å. On Mg it would change the volume by −0.3 Å³, and has 12 Pd at 2.79 Å. On P it would change the volume by +12.1 Å³, and has 8 Pd at 2.54 Å.", "No site between the atoms was calculated. Each cell was relaxed again after the Pt had been pushed 0.3 Å off its place, so that no symmetry could hold it. That gained no more than 0.02 eV. A lower form may still have been missed. Zero-point motion and the entropy of vibrations are left out."]}, "run_times": {"this_property": ["Choice of a supercell: 2 s on 16 vCPUs (AMD EPYC).", "r²SCAN single point, 3 runs (7 atoms, 1,536 k-points): 18 to 22 s each on 4 vCPUs (AMD EPYC), summing to 58 s.", "r²SCAN single point, 8 runs (56 atoms): from 26 s (16 k-points, spin-polarised) to 2.3 min (192 k-points) on 16 vCPUs (AMD EPYC), summing to 7.5 min.", "r²SCAN relaxation in a fixed cell, 12 runs (56 atoms, 16 k-points): from 18 s (4 steps) to 63 s (5 steps) on 16 vCPUs (AMD EPYC), summing to 7.0 min.", "Together these used 3.9 vCPU-hours.", "Its runs, timed or not, include those on the perfect crystal, but not any shared ones behind its elements' energies and its competing phases."]}}